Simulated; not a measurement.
{"formula": "Sr3TbRhO6", "space_group": "R-3c", "property": "dielectric response", "method": {"name": "r²SCAN perturbation theory, at 0 K", "program": "our DFT code", "known_error": "In our tests against measurements, in r²SCAN, electronic permittivities under 5, in transition metals' compounds, were typically 10% off (4 crystals), and static ones under 20 were 4% off (85, mostly measured at room temperature); in oxides with 4f in the core, three electronic ones were within 7% and four static ones under 30 were 1 to 22% off."}, "notes": ["The indices and the reflectance, at normal incidence, hold well below the gap and above the vibrations, and the polarisability is by Clausius and Mossotti's relation. A single permittivity is a mean over directions, and the single index and the reflectance follow from the mean electronic permittivity. The principal indices are listed lowest first, and the birefringence is their spread.", "Tensors have x along a and y in the plane of a and b, and a Born tensor is that of the atom at its site's listed position, with a row for each direction of the field.", "The listed frequencies are harmonic, at Γ and transverse, with each degenerate set given once. Stability away from Γ wasn't calculated.", "The remaining notes are on the crystal's structure and ground state.", "Tb is calculated as trivalent, with its 4f electrons held in the core, so their moment and levels are left out. Its PAW file is pslibrary's, regenerated with an added f projector that was set by agreement with VASP.", "Tb's filled 4f level can really lie above the anions' bands, and narrow the gap greatly.", "The gap in r²SCAN is usually too narrow, unless a real 4f level lies inside it."], "structure": {"cell": {"a": 9.785, "c": 11.35}, "sites": [["Sr", "18e", 0.3695, 0, 0.25], ["Tb", "6a", 0, 0, 0.25], ["Rh", "6b", 0, 0, 0], ["O", "36f", 0.0226, 0.1796, 0.3884]], "relaxed_in": "r²SCAN", "starting_structure": "a calculated one from the Materials Project"}, "values": {"static_permittivity": 13.5, "electronic_permittivity": 4.46, "ionic_permittivity": 9.02, "refractive_index": 2.11, "principal_refractive_indices": [2.044, 2.044, 2.24], "birefringence": 0.195, "reflectance_below_the_gap": 0.128, "electronic_polarisability_Å3_per_formula_unit": 20.1, "static_permittivity_tensor": [[12.6, 0, 0], [0, 12.6, 0], [0, 0, 15.2]], "electronic_permittivity_tensor": [[4.18, 0, 0], [0, 4.18, 0], [0, 0, 5.02]], "born_charges_e": [{"site": "Sr", "mean": 2.63, "tensor": [[2.65, 0, 0], [0, 2.89, 0.38], [0, 0.27, 2.34]]}, {"site": "Tb", "mean": 3.59, "tensor": [[2.26, 0, 0], [0, 2.26, 0], [0, 0, 6.26]]}, {"site": "Rh", "mean": 1.4, "tensor": [[1.29, -0.05, 0], [0.05, 1.29, 0], [0, 0, 1.62]]}, {"site": "O", "mean": -2.15, "tensor": [[-1.66, 0.42, -0.17], [0.34, -2.3, 0.35], [-0.21, 0.39, -2.48]]}], "infrared_active_frequencies_cm-1": [114, 125, 132, 144, 160, 167, 187, 225, 246, 304, 342, 378, 397, 411, 449, 483, 525], "permittivity_that_each_adds": [0.06, 0.02, 0.26, 0.13, 0.04, 3.37, 0.78, 1.79, 0.1, 0.09, 0.16, 0.0, 1.01, 0.07, 0.19, 0.71, 0.25], "other_optical_frequencies_cm-1": [94, 112, 119, 121, 142, 153, 168, 186, 200, 211, 218, 222, 258, 288, 315, 369, 388, 390, 477, 485, 514, 533, 536, 545, 578], "highest_polar_longitudinal_frequency_cm-1": 595}, "ground_state": {"method": "r²SCAN", "program": "our DFT code", "energy_above_hull_meV_per_atom": 0, "magnetic_order_without_4f_moments": "none"}, "notes_on_the_results": {"notes": ["Of the 9.02 that the ions add to the mean permittivity, 3.37 comes from the vibration at 167 cm⁻¹ (kinetic energy 50% Sr, 30% Rh and 16% O), 1.79 from that at 225 cm⁻¹ (34% Tb, 31% Rh and 30% O) and 1.01 from that at 397 cm⁻¹ (75% O and 23% Rh). The lowest vibration that adds 0.1 or more is at 132 cm⁻¹ (73% Sr and 14% Tb), and adds 0.26. The polar vibrations' mean frequency, weighted by what each adds and taken over inverse squares, is 203 cm⁻¹.", "The lowest optical vibration's kinetic energy is 64% Tb and 27% Sr, and the highest one's 100% O.", "The structure's symmetry forbids piezoelectricity."]}, "run_times": {"this_property": ["Our DFT code, r²SCAN DFPT Γ-point phonons, permittivity and Born charges with their ground state (22 atoms, 54 k-points, 96-point k-mesh for the field's response in a reduced basis): 7.9 min on 16 vCPUs (AMD EPYC)."]}}